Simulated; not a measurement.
{"step": "hfac* + H2O* → Hhfac* + OH*", "abbreviations": {"Hhfac": "hexafluoroacetylacetone (enol), C5H2O2F6", "hfac": "hexafluoroacetylacetonate, C5HO2F6"}, "face": "Rh(111)", "about": "Part of a network of reactions for the thermal atomic layer deposition of Rh on itself. The slab was cut from the crystal at rev-vdW-DF2's lattice (a = 3.811 Å), and is 6.6 Å thick, with its lowest 50% of atoms held. In rev-vdW-DF2's tests of this slab with Cl, CO and an adatom, a finer k-mesh than the energies' moved an energy of adsorption by up to 0.01 eV (0.6%), a wider cell (where the site was the same) by 0.04 eV (2.1%), and more held layers by 0.06 eV (3.0%), where the percentages are of those energies' mean size. The clean slab has no moment in rev-vdW-DF2, but r²SCAN+rVV10 has a magnetic state that is 3 meV an atom lower, which isn't used.", "method": "Plane-wave PAW DFT in our DFT code. rev-vdW-DF2 made the structures and vibrations, from starts that learned potentials proposed, and r²SCAN+rVV10, optB88-vdW and RPBE are single points on those structures. optB88-vdW is close kin to rev-vdW-DF2, so their agreement shows little, and RPBE has no dispersion, so it binds large fragments too weakly. A star marks what is adsorbed. Each fragment is alone in its cell on a clean face, where a film that grows is crowded and rough. Energies are electronic, with no zero-point energy unless they say so. The slab is Rh100, with its lowest 50 atoms held, in a cell of 1.57 nm² by 25 Å, with a dipole correction. Its k-mesh is 2×2 shifted for structures and 3×3 for energies, which are extrapolated from a Gaussian smearing of 0.2 eV. Each energy had a search for lower electronic states. rev-vdW-DF2's also tested for a magnet, and the other methods have spin only where it found one. Wavenumbers are with the slab held still, so by the reduced mass the stretch of a bond to one of its atoms is too low, by up to about half where that atom is much the lighter. Reactants and products are each at their lowest found, and apart, from runs that aren't among those timed here. Atoms count as bonded within 1.22 times the sum of their covalent radii plus 0.1 Å, and hollows of different stacking aren't told apart.", "search": "The learned potential PET-MAD began 18 scans and 40 guesses with the bonds half made, and refined the lowest, which it also tried at 24 other places. Another learned potential climbed from 32 copies of the lowest tops. DFT tried 2 of the lowest paths, and a lower one may exist. Moves between sites and conformers are taken to be faster than the step. One calculator jumped between all these structures, which is the likely cause of any warning on its trajectory's energy.", "known_errors": ["Against 15 barriers of small molecules on Ru, Rh, Ir and NiAl, derived from measurements (three are those of functionals that match molecular beams, one of them RPBE), the mean absolute error was 0.41 eV (46% of the mean size) in rev-vdW-DF2, 0.50 (55%) in r²SCAN+rVV10, 0.35 (39%) in optB88-vdW and 0.16 (18%) in RPBE. On average rev-vdW-DF2 put the 7 from the gas 0.56 eV (77%) too low, the 5 splittings on the surface 0.29 eV (31%) too low and the 3 recombinations 0.28 eV (22%) too high. In rev-vdW-DF2, 29 differences between them of over 0.2 eV (0.87 on average) were 58% off, and 86% had the right sign. So rev-vdW-DF2 missed our pass mark (0.2 eV and 25%, with differences under 50% off and 85% right in sign). RPBE met it. Trends between faces are barely tested. No measured case had a halogen, a precursor or a large ligand, or was on Mo or a silicide.", "A random 162 steps were searched again on PET-MAD alone, about three times as hard and from another seed. In rev-vdW-DF2 its top was over 0.1 eV lower (about 14% of a typical barrier) in 24, and that much higher in 11. Only 10 of the lower ones were converged saddles that lead to the products, and those were at most 0.5 eV lower.", "As a test of the program alone, VASP made r²SCAN+rVV10 single points on the same structures for 1099 steps of smaller fragments without spin. Its barriers differed from our DFT code's by a mean 0.004 eV (0.6% of their mean size), and by at most 0.03."], "outcome": "The top is a saddle that was converged on DFT's forces, with a negative curvature along its mode. DFT relaxations from its two sides gave the structures before and after it. Those could stop at 0.05 eV/Å, so either may be a shelf and no true minimum. The saddle's mode hardly changes the reacting O–H or O–H distance, so it's mainly another motion, such as a turn, a slide or an approach to the slab.", "top_above_the_reactants_eV": {"rev-vdW-DF2": 0.17, "r²SCAN+rVV10": 0.14, "optB88-vdW": 0.17, "RPBE": 0.34, "range": "0.20 eV, 98% of their mean size (0.03 eV without RPBE)"}, "reaction_energy_eV": {"rev-vdW-DF2": 0.04, "r²SCAN+rVV10": -0.04, "optB88-vdW": 0.06, "RPBE": 0.25, "range": "0.29 eV, of values near zero (0.10 eV without RPBE)", "signs": "differ"}, "rates": {"about": "By transition-state theory, at kT/h over the highest in free energy of the top and the two sides, with no tunnelling, diffusion or count of equivalent paths. Where two fragments meet, a constant is per site, and is to be multiplied by both coverages. The adsorbate's atoms vibrate harmonically on a rigid slab, with imaginary modes and those under 50 cm⁻¹ raised to that, which understates the entropy of what is loosely bound.", "°C": [200, 300, 400], "forward": {"rev-vdW-DF2_zero_point_change_to_the_top_eV": -0.01, "rev-vdW-DF2_prefactor_over_the_top_at_300_°C_per_s": "9.9e+10", "log10_rate_constant_per_s": {"rev-vdW-DF2": [9.4, 9.6, 9.8], "r²SCAN+rVV10": [9.7, 9.9, 10.0], "optB88-vdW": [9.4, 9.6, 9.8], "RPBE": [7.6, 8.1, 8.5], "range": [2.1, 1.8, 1.5], "range_without_RPBE": [0.3, 0.3, 0.2]}}, "backward": {"rev-vdW-DF2_zero_point_change_to_the_top_eV": -0.03, "rev-vdW-DF2_prefactor_over_the_top_at_300_°C_per_s": "3.4e+12", "log10_rate_constant_per_s": {"rev-vdW-DF2": [11.4, 11.6, 11.7], "r²SCAN+rVV10": [10.9, 11.2, 11.4], "optB88-vdW": [11.7, 11.8, 11.9], "RPBE": [11.8, 11.9, 12.0], "range": [0.9, 0.7, 0.6], "range_without_RPBE": [0.8, 0.6, 0.5]}}}, "in_rev-vdW-DF2": {"apart": {"hfac*": "O to 1 Rh; C to 1 Rh (×3); O to 2 Rh", "H2O*": "O to 1 Rh", "OH*": "O to 3 Rh", "Hhfac*": "O to 1 Rh; C to 1 Rh (×3)"}, "along_the_path": {"before": {"eV_against_the_top_on_the_structures_mesh": -0.12, "parting_O15–H17_Å": 1.03, "forming_O1–H17_Å": 1.55, "bonded": "O to 1 Rh (×3); C to 1 Rh (×3)"}, "top": {"eV_against_the_top_on_the_structures_mesh": 0.0, "parting_O15–H17_Å": 1.41, "forming_O1–H17_Å": 1.07, "bonded": "O to 1 Rh (×3); C to 1 Rh (×3)"}, "after": {"eV_against_the_top_on_the_structures_mesh": -0.06, "parting_O15–H17_Å": 1.49, "forming_O1–H17_Å": 1.03, "bonded": "O to 1 Rh (×2); C to 1 Rh (×3); O to 2 Rh"}}, "at_the_top": {"bonds_to_the_slab_Å": {"O1–Rh(s)": [2.19], "C2–Rh(s)": [2.14], "C3–Rh(s)": [2.14], "C5–Rh(s)": [2.21], "O6–Rh(s)": [2.06], "O15–Rh(s)": [2.08]}, "own_bonds_Å": {"O1–C2": 1.41, "C2–C3": 1.47, "C3–C5": 1.45, "C5–O6": 1.32, "C5–C7": 1.54, "C7–F8": 1.35, "C7–F9": 1.36, "C7–F10": 1.36, "C2–C11": 1.54, "C11–F12": 1.35, "C11–F13": 1.36, "C11–F14": 1.36}, "bader_charge_e": -1.11, "bader_charges_e": {"O1": -1.03, "C2": 0.44, "C3": -0.08, "C5": 0.66, "O6": -0.99, "C7": 1.73, "F8": -0.61, "F9": -0.64, "F10": -0.64, "C11": 1.74, "F12": -0.64, "F13": -0.61, "F14": -0.64, "O15": -1.06}, "work_function_eV": {"clean": 5.42, "with_it": 5.52}, "d_band_centre_of_the_bonded_atoms_when_clean_eV": -1.77, "largest_move_of_a_slab_atom_Å": 0.17, "wavenumbers_cm-1": "57i 52 54 61 64 68 84 113 145 172 202 208 226 269 300 305 354 364 409 422 436 450 481 485 510 543 555 606 638 685 690 721 779 802 900 960 997 1058 1072 1080 1097 1157 1166 1191 1220 1279 1371 1431 1928 3059 3633", "structure_Å": "O1 0.00 0.00 2.13; C2 -1.30 0.55 2.10; C3 -1.24 2.02 2.14; H4 -2.14 2.49 2.55; C5 -0.05 2.85 2.18; O6 1.22 2.48 2.07; C7 -0.21 4.12 3.04; F8 0.04 3.81 4.33; F9 -1.45 4.67 2.99; F10 0.68 5.09 2.69; C11 -2.18 -0.03 3.22; F12 -3.41 0.54 3.22; F13 -1.62 0.21 4.43; F14 -2.35 -1.37 3.12; O15 0.06 -2.43 1.86; H16 -0.39 -3.08 2.42; H17 -0.02 -1.07 2.21; Rh(s) 0.54 0.22 0.02; Rh(s) -2.14 0.26 0.16; Rh(s) -0.86 2.68 0.14; Rh(s) 1.85 2.59 0.11; Rh(s) -0.84 -2.15 0.00"}}, "notes": ["Whatever has over nine atoms other than H is in a wider cell than the rest. Each energy is taken against its own cell's clean slab."], "run_times": ["a search for a fragment's poses with the learned potential PET-MAD (114 atoms): 926 s on 16 vCPUs (AMD EPYC).", "a search for a step's saddles with the learned potential PET-MAD (117 atoms): 1,787 s on 16 vCPUs (AMD EPYC).", "rev-vdW-DF2 search for a saddle and its ends in our DFT code, with the learned potential PET-MAD choosing the steps (117 atoms): 2,770 s on 16 vCPUs (AMD EPYC).", "rev-vdW-DF2 relaxation of a slab in our DFT code (100 atoms): 59 s on 16 vCPUs (AMD EPYC).", "rev-vdW-DF2 single point on a slab in our DFT code, with a search for lower electronic states, 3 runs (100 to 117 atoms): 37 to 1,106 s each on 16 vCPUs (AMD EPYC).", "r²SCAN+rVV10 single point on a slab in our DFT code, with a search for lower electronic states, 2 runs (100 to 117 atoms): 352 to 606 s each on 16 vCPUs (AMD EPYC, Intel Xeon).", "optB88-vdW single point on a slab in our DFT code, with a search for lower electronic states, 2 runs (100 to 117 atoms): 75 to 153 s each on 16 vCPUs (AMD EPYC).", "RPBE single point on a slab in our DFT code, with a search for lower electronic states, 2 runs (100 to 117 atoms): 57 to 118 s each on 16 vCPUs (AMD EPYC).", "searches for saddles and their ends with a learned potential, and not DFT (117 atoms): 23 s on one shared H100.", "rev-vdW-DF2 force constants of an adsorbate by finite differences in our DFT code, 3 runs (117 atoms): 1,678 to 3,832 s each on 16 vCPUs (AMD EPYC, Intel Xeon)."]}